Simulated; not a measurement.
{"material": "amorphous SiO₂/largely crystalline HfO₂ with an oxide layer of 50% Ce and 50% In", "family": "dipole layers between amorphous silica and largely crystalline hafnia", "design": {"dopant": "Ce", "codopant": "In", "share": 50}, "added_cations_1e14_per_cm2": {"Ce": 3.63, "In": 3.63}, "method": "Learned potentials made this structure. NEP89 quenched the two films, and PET-MAD relaxed them, and then, with every mass set to 25 u, melted the middle of the stack at 5000 K, held it at 3200 K for 4.5 ps, cooled it to 1400 K in 9 ps and then to 100 K, and relaxed it. r²SCAN at 500 eV (PAW, Γ point, dipole correction) then relaxed it for up to 12 steps, towards 0.12 eV/Å. Atoms tagged 0 stayed where the potentials put them, and those tagged 2 moved as one body. The undoped stacks' and crystalline oxides' values were calculated beforehand in the DFT code, with the same PAW files. A threshold shift is the vacuum step of a blank, which is the same stack with a layer of HfO₂, less this stack's.", "check_against_measurements": "This method missed its check: for six elements, differences between mean shifts were 0.32 V off, where 0.25 was allowed and predicting no change gives 0.44. That supports a large change's direction, and not its size. The other quantities are unchecked. No measured shift was compared for Ce. No measured shift was compared for In.", "limits": "There is no silicon channel, gate metal or fixed charge, and the layer was put at the interface by hand. The potentials have no explicit long-range electrostatics. PET-MAD's energies favour large dipoles more than r²SCAN's do, so it probably exaggerates differences between layers. The slab's free faces can set its gap. The melt's height is fixed by an assumed volume for each oxide, which the added thickness mostly repeats.", "note": "This is one small glass. Its step scatters from glass to glass by 0.6 to 1.2 V, depending on the layer, so only the mean of many is a prediction. A state's shares are as the DFT code divides it among the atoms, and another division would give other shares.", "zero_of_the_shifts": "The blank only adds HfO₂ to HfO₂, which should shift nothing, yet its vacuum step lies 0.26 ± 0.05 V from that of the stack with no layer, for an unknown cause. So the zero of these shifts is unsure by about that much, and those from the blank were mostly more negative than the measured ones.", "threshold_shift_of_all_cells_V": {"mean": -0.339, "standard_error": 0.061, "cells": 121, "mean_from_the_stack_with_no_layer": -0.083}, "r2SCAN": {"vacuum_step_hafnia_less_silica_eV": -0.815, "slab_gap_eV": 0.974, "highest_filled_state_shares": {"O": 0.95, "Si": 0.01, "Hf": 0.03, "Ce": 0.0, "In": 0.01}, "lowest_empty_state_shares": {"O": 0.04, "Si": 0.0, "Hf": 0.0, "Ce": 0.96, "In": 0.0}, "threshold_shift_V": -0.802, "largest_force_left_eV_per_angstrom": 0.262, "dopants": {"Ce": {"effective_coordination_number": 5.49, "oxygen_bond_angstrom": 2.257, "share_of_its_oxygens_on_Si": 0.47, "share_of_its_oxygens_on_Hf": 0.37}, "In": {"effective_coordination_number": 4.07, "oxygen_bond_angstrom": 2.103, "share_of_its_oxygens_on_Si": 0.47, "share_of_its_oxygens_on_Hf": 0.4}}, "Si_O_Si_bridges": 41, "oxygens_on_one_Si": 14, "O_O_bonds": 0}, "structure_from_the_learned_potentials": {"cell_angstrom": [10.5, 10.5, 29.0], "elements": "O O O O Si O Si O O O O O Si O O Si Si Si O Si Si O O O Si O Si O O Si O O O Si O O O O O Si Si O O Si O O O O O Si Si O O O O O O Si Si O Si O O O Si Si O O Si O O Si O O Hf Hf O O O O O O O O O Hf Hf O Hf O Hf Hf Hf Hf O O Hf O Hf O O O O O O O O Hf Hf O Hf Hf Hf O O O Hf O O O O O O Hf O Hf O O O O O O Hf Hf O O O Hf O O O O Hf Hf O O O Ce O Ce O Ce O O In O O O Ce O O O In O In In", "tags": "1011000011011110101110010000111011011111000100010111010000001110010100101121121211222112121112222122121112122222112222212112111112122121111222121111111111111111111111", "positions_angstrom": [[4.443, 6.016, 10.58], [8.443, 6.073, 7.663], [6.748, 7.528, 12.497], [6.003, 0.845, 11.816], [9.724, 2.888, 8.144], [2.887, 0.908, 7.849], [4.263, 3.494, 6.816], [10.034, 6.24, 5.653], [0.664, 9.269, 10.008], [4.892, 1.507, 16.716], [4.219, 4.968, 6.15], [9.701, 6.456, 10.23], [3.294, 1.874, 9.11], [2.839, 7.977, 9.935], [5.411, 4.824, 12.676], [7.697, 0.242, 5.674], [0.494, 2.164, 10.723], [8.454, 5.959, 6.03], [9.971, 2.766, 14.33], [1.854, 8.711, 10.963], [5.37, 8.354, 12.468], [3.634, 6.554, 8.011], [2.22, 6.694, 5.847], [10.315, 3.443, 11.611], [1.938, 1.7, 6.762], [7.77, 4.581, 5.439], [6.352, 8.117, 5.933], [4.83, 7.526, 5.789], [7.6, 5.007, 9.953], [5.532, 0.008, 10.498], [8.076, 4.177, 13.164], [3.028, 2.708, 6.06], [8.897, 8.797, 8.814], [8.899, 5.537, 9.148], [8.655, 2.882, 6.957], [9.828, 1.941, 9.576], [5.091, 9.027, 11.014], [5.428, 4.663, 15.544], [0.859, 1.221, 12.016], [9.666, 3.769, 13.144], [7.491, 9.409, 8.317], [9.236, 10.458, 5.23], [0.541, 7.594, 7.748], [6.234, 1.148, 15.868], [6.641, 9.567, 5.201], [3.904, 3.24, 8.409], [10.012, 4.357, 8.779], [6.738, 10.158, 9.521], [6.643, 8.289, 7.516], [3.264, 6.476, 9.541], [4.194, 5.72, 12.172], [3.602, 1.367, 12.926], [7.672, 0.173, 7.308], [6.769, 10.135, 15.686], [0.144, 10.117, 7.515], [0.609, 8.67, 5.346], [5.844, 3.1, 6.645], [0.024, 8.908, 8.596], [0.727, 7.261, 6.147], [7.322, 1.73, 5.122], [2.191, 0.54, 12.696], [4.403, 0.978, 9.858], [2.05, 5.458, 9.82], [1.306, 0.767, 5.59], [0.179, 10.134, 5.885], [5.116, 0.739, 13.169], [0.671, 2.4, 7.563], [8.918, 5.044, 16.218], [3.73, 6.478, 6.414], [7.495, 7.1, 5.388], [4.178, 7.254, 12.886], [7.357, 3.101, 6.028], [7.474, 2.132, 16.312], [7.738, 7.506, 17.815], [7.454, 7.093, 23.45], [1.225, 3.683, 19.684], [2.255, 2.752, 15.302], [8.602, 1.843, 23.878], [8.306, 3.61, 18.439], [8.928, 3.594, 22.065], [7.55, 1.788, 19.889], [10.321, 8.856, 20.281], [3.352, 5.339, 23.876], [0.954, 3.59, 21.872], [0.915, 8.842, 23.831], [1.288, 0.18, 19.75], [9.016, 1.722, 18.273], [8.603, 8.841, 23.878], [6.717, 3.654, 19.772], [6.203, 3.595, 21.866], [3.732, 8.767, 18.459], [3.964, 2.01, 18.425], [1.199, 7.044, 19.751], [7.454, 3.593, 23.452], [3.358, 8.846, 23.874], [6.162, 8.844, 23.819], [4.794, 8.845, 22.345], [2.786, 3.665, 18.12], [10.046, 8.844, 22.356], [3.357, 1.844, 23.874], [1.834, 10.334, 14.099], [3.673, 3.593, 22.057], [1.296, 8.88, 16.176], [2.413, 5.31, 20.078], [2.277, 8.886, 19.887], [3.678, 7.094, 22.065], [2.748, 0.191, 18.056], [4.793, 1.845, 22.345], [7.457, 0.092, 23.451], [0.913, 1.845, 23.833], [10.045, 1.844, 22.357], [2.207, 3.592, 23.455], [6.491, 0.038, 19.764], [5.291, 3.704, 18.416], [8.926, 7.096, 22.06], [6.157, 5.344, 23.822], [2.207, 7.093, 23.456], [6.204, 7.092, 21.864], [0.956, 7.096, 21.871], [5.164, 7.054, 18.189], [3.677, 0.096, 22.058], [10.316, 5.36, 20.214], [2.335, 1.916, 19.886], [2.212, 0.093, 23.457], [5.797, 1.63, 14.323], [6.428, 7.173, 19.776], [2.383, 5.704, 15.398], [10.295, 1.921, 19.962], [5.027, 1.633, 20.107], [0.909, 5.348, 23.823], [2.643, 6.982, 18.241], [8.6, 5.346, 23.875], [4.791, 5.343, 22.347], [3.886, 5.354, 18.641], [6.161, 1.846, 23.818], [4.963, 8.744, 20.253], [10.5, 2.082, 16.851], [9.089, 5.507, 18.222], [7.633, 8.814, 20.091], [8.93, 0.093, 22.066], [0.956, 0.092, 21.876], [6.205, 0.092, 21.865], [9.132, 8.873, 18.662], [10.041, 5.346, 22.351], [7.971, 10.497, 18.201], [2.853, 4.97, 12.67], [10.298, 7.208, 18.272], [1.348, 0.543, 16.156], [2.638, 9.94, 11.605], [2.564, 7.822, 14.962], [1.344, 7.73, 12.151], [0.615, 4.092, 15.809], [5.415, 9.925, 18.184], [10.497, 5.146, 13.48], [3.726, 4.112, 14.621], [0.35, 4.464, 17.977], [4.106, 8.462, 16.261], [5.099, 5.45, 20.26], [0.814, 5.708, 11.482], [0.006, 10.406, 18.177], [7.62, 5.552, 19.728], [1.998, 2.304, 10.043], [6.198, 8.534, 16.727], [5.063, 9.611, 13.508], [7.131, 5.578, 11.83], [7.327, 3.993, 15.311]]}, "structure_after_r2SCAN": {"cell_angstrom": [10.5, 10.5, 29.0], "elements": "O O O O Si O Si O O O O O Si O O Si Si Si O Si Si O O O Si O Si O O Si O O O Si O O O O O Si Si O O Si O O O O O Si Si O O O O O O Si Si O Si O O O Si Si O O Si O O Si O O Hf Hf O O O O O O O O O Hf Hf O Hf O Hf Hf Hf Hf O O Hf O Hf O O O O O O O O Hf Hf O Hf Hf Hf O O O Hf O O O O O O Hf O Hf O O O O O O Hf Hf O O O Hf O O O O Hf Hf O O O Ce O Ce O Ce O O In O O O Ce O O O In O In In", "tags": "1011000011011110101110010000111011011111000100010111010000001110010100101121121211222112121112222122121112122222112222212112111112122121111222121111111111111111111111", "positions_angstrom": [[4.465, 5.864, 10.528], [8.443, 6.073, 7.663], [6.755, 7.673, 12.37], [5.993, 0.877, 11.772], [9.724, 2.888, 8.144], [2.887, 0.908, 7.849], [4.263, 3.494, 6.816], [10.034, 6.24, 5.653], [0.702, 9.241, 9.992], [4.6, 2.005, 16.615], [4.219, 4.968, 6.15], [9.754, 6.424, 10.236], [3.289, 1.88, 9.098], [2.506, 7.479, 10.239], [5.607, 4.941, 12.66], [7.697, 0.242, 5.674], [0.468, 2.103, 10.628], [8.454, 5.959, 6.03], [9.953, 2.614, 14.203], [1.669, 8.547, 11.096], [5.318, 8.409, 12.375], [3.634, 6.554, 8.011], [2.22, 6.694, 5.847], [10.375, 3.383, 11.544], [1.938, 1.7, 6.762], [7.77, 4.581, 5.439], [6.352, 8.117, 5.933], [4.83, 7.526, 5.789], [7.6, 5.043, 9.901], [5.532, 0.035, 10.459], [8.114, 4.183, 12.999], [3.028, 2.708, 6.06], [8.9, 8.794, 8.82], [8.921, 5.543, 9.132], [8.655, 2.882, 6.957], [9.771, 1.91, 9.521], [4.995, 9.072, 10.916], [5.065, 5.05, 15.362], [0.763, 1.053, 11.825], [9.67, 3.678, 13.055], [7.491, 9.409, 8.317], [9.236, 10.458, 5.23], [0.541, 7.594, 7.748], [5.88, 1.512, 15.745], [6.641, 9.567, 5.201], [3.904, 3.24, 8.409], [10.012, 4.357, 8.779], [6.765, 10.164, 9.527], [6.643, 8.289, 7.516], [3.237, 6.212, 9.52], [4.302, 5.72, 12.171], [3.479, 1.337, 12.672], [7.672, 0.173, 7.308], [6.389, 10.488, 15.593], [0.144, 10.117, 7.515], [0.609, 8.67, 5.346], [5.844, 3.1, 6.645], [0.024, 8.908, 8.596], [0.727, 7.261, 6.147], [7.322, 1.73, 5.122], [2.098, 0.485, 12.582], [4.405, 0.996, 9.824], [2.101, 5.091, 9.726], [1.306, 0.767, 5.59], [0.179, 10.134, 5.885], [4.999, 0.803, 13.056], [0.671, 2.4, 7.563], [8.378, 5.508, 15.844], [3.73, 6.478, 6.414], [7.495, 7.1, 5.388], [4.182, 7.274, 12.745], [7.357, 3.101, 6.028], [7.164, 2.513, 16.015], [6.958, 7.979, 17.466], [6.607, 7.658, 23.103], [0.408, 4.236, 19.396], [1.956, 2.906, 15.502], [7.755, 2.409, 23.531], [7.485, 4.208, 18.074], [8.081, 4.16, 21.718], [6.69, 2.418, 19.568], [9.477, 9.438, 19.923], [2.505, 5.905, 23.528], [0.108, 4.156, 21.525], [0.068, 9.408, 23.483], [0.452, 0.74, 19.404], [8.213, 2.324, 18.026], [7.756, 9.407, 23.531], [5.875, 4.276, 19.417], [5.356, 4.161, 21.518], [2.922, 9.317, 18.14], [3.145, 2.562, 17.96], [0.347, 7.606, 19.419], [6.608, 4.159, 23.104], [2.511, 9.412, 23.527], [5.315, 9.41, 23.472], [3.947, 9.411, 21.998], [1.917, 4.26, 17.777], [9.199, 9.409, 22.009], [2.51, 2.409, 23.527], [1.64, 10.544, 14.051], [2.827, 4.159, 21.71], [0.34, 9.3, 15.807], [1.582, 5.884, 19.764], [1.444, 9.467, 19.539], [2.831, 7.659, 21.718], [1.983, 0.703, 17.618], [3.946, 2.411, 21.997], [6.61, 0.657, 23.104], [0.066, 2.41, 23.486], [9.198, 2.41, 22.01], [1.36, 4.157, 23.108], [5.638, 0.617, 19.407], [4.399, 4.281, 18.091], [8.08, 7.662, 21.712], [5.31, 5.91, 23.475], [1.36, 7.659, 23.108], [5.357, 7.657, 21.516], [0.109, 7.662, 21.524], [4.338, 7.539, 17.826], [2.83, 0.661, 21.711], [9.467, 5.939, 19.897], [1.516, 2.46, 19.456], [1.365, 0.658, 23.109], [5.458, 1.871, 14.166], [5.592, 7.738, 19.441], [1.956, 5.956, 15.397], [9.472, 2.473, 19.717], [4.126, 2.098, 19.665], [0.063, 5.913, 23.476], [1.793, 7.565, 17.885], [7.753, 5.911, 23.527], [3.944, 5.908, 22.0], [3.033, 5.922, 18.318], [5.314, 2.412, 23.471], [4.099, 9.284, 19.916], [9.993, 2.735, 16.882], [8.248, 6.108, 17.831], [6.791, 9.359, 19.739], [8.083, 0.659, 21.718], [0.109, 0.658, 21.528], [5.358, 0.658, 21.518], [8.287, 9.44, 18.316], [9.194, 5.912, 22.003], [7.17, 11.122, 17.983], [2.941, 4.975, 12.665], [9.474, 7.789, 17.945], [0.529, 1.054, 15.787], [2.562, 9.704, 11.715], [1.7, 8.191, 14.845], [0.995, 7.726, 12.322], [0.213, 4.538, 15.838], [4.695, 10.268, 17.819], [10.521, 5.042, 13.402], [3.304, 4.338, 14.76], [-0.392, 5.194, 17.746], [3.299, 8.947, 15.904], [4.275, 6.014, 19.92], [0.923, 5.613, 11.414], [-0.807, 10.95, 17.803], [6.795, 6.133, 19.38], [1.98, 2.274, 10.006], [5.387, 8.903, 16.33], [5.017, 9.672, 13.417], [7.246, 5.745, 11.737], [6.902, 4.345, 14.905]]}, "run_times": ["melt and quench of 2 cells with the learned potential PET-MAD, 64 runs (166 atoms): 2,064 to 6,425 s each on 4 vCPUs (AMD EPYC, Intel Xeon).", "r²SCAN relaxation, 127 runs (166 atoms): 439 to 4,465 s each on 16 vCPUs (AMD EPYC, Intel Xeon).", "HSE06 single point, 4 runs (166 atoms): 802 to 1,595 s each on 16 vCPUs (AMD EPYC, Intel Xeon).", "r²SCAN relaxation, with no result as it passed its time limit: 21,604 s on 16 vCPUs (AMD EPYC)."]}